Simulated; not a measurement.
{"property": "formation energy and charge levels of a defect in a 2D semiconductor or insulator", "host": "monolayer MoSe₂ (2H)", "formula": "MoSe2", "defect": "Y on a site of Mo beside O on a site of Se", "symbol": "Y_Mo–O_Se", "series": ["Atoms on a site of Mo, beside O on a site of Se, in monolayer MoSe₂, with what is put in changing", "Monolayers with Y on the site of a cation beside O on the site of an anion, with the host changing"], "method": "Plane-wave PAW DFT in our DFT code, on a free-standing monolayer that repeats only in its plane, with no symmetry and no vibrations. r²SCAN+rVV10 made 68 rough relaxations in a cell of 48 sites at one k-point, from different sites, remade bonds, random moves and net spins, and from the lowest neutral shapes among 120 relaxations in a learned potential. The search had no starts from the learned potential PET-MAD. In 3,051 other cases its starts gave a neutral form over 0.1 eV (4% of a typical gap) below the other first starts' in 1.0%, and such a form of another defect in 2.4%. That test covered only neutral states. r²SCAN+rVV10 relaxed the lowest few at each charge in the main cell of 108 sites at Γ, and HSE06, which has no dispersion here, relaxed the lowest few of those, and each charge's shape at the next. r²SCAN+rVV10 also tried HSE06's lowest. rev-vdW-DF2 relaxed only r²SCAN+rVV10's lowest, or failing that HSE06's. Each of these three functionals has its own lattice, which is held. Forces were brought under 0.025 eV/Å. The charges from −2 to +2 were tried. The screened hybrid is a single point on HSE06's structure. It is r²SCAN with a share of exact exchange that follows the sheet's calculated screening, from 6% at short range to 100% at long range. Spin–orbit coupling is only in the values that name it, which are single points with any moment along the normal. Each listed charge's lowest state in the main cell was tested by our DFT code's search for lower electronic states. A charged cell is corrected to a lone defect by our own form of the dielectric-slab correction (after Komsa and others, Phys. Rev. X 4, 031044), with r²SCAN+rVV10's static polarisabilities and the far atoms' potentials. The large cell has 243 sites.", "lab_check_and_known_error": "This kind missed its lab check for levels, sites and ionisation energies, and passed it for the type of doping. The levels were measured by tunnelling in Mo and W dichalcogenides on substrates, while these sheets are free, and are themselves uncertain by 0.1 to 0.35 eV. With spin–orbit shifts added, HSE06's one-electron levels missed 21 measured depths by 0.30 eV on average (14% of the gap, against a mark of 10%), mostly by being shallower, and ordered 87% of clearly different pairs rightly. Its charge transition levels missed 12 by 0.29 eV (15%), the screened hybrid's by 0.27 (14%), and both ordered only 55% rightly. HSE06 had the measured type of doping in 24 of 26 cases, and the site, shape or spin in 10 of 14, some of them measured on thicker crystals, and two hosts' ionisation energies missed by 3% on average. Before doubtful measurements were set aside those were 25 of 29, 10 of 15 and, for three hosts, 6%. No formation energy was checked against a measurement. In r²SCAN+rVV10, and mostly in Mo and W dichalcogenides, a cell about twice as large moved formation energies and levels by 0.02 eV on average (under 1% of the mean energy or gap), though a shallow carrier's can move by 0.2. In that functional VASP repeated 49 formation energies to 0.02 eV on average (0.7% of their mean size), and 99 levels to under 0.01 eV (0.3% of the gap). In 59 cases from across this kind, a search with three times the starts found an HSE06 state that was over 0.1 eV lower (4% of a typical gap) at 10 of 195 charges, by up to 0.85 eV, though at none in a Mo or W dichalcogenide.", "definitions": "A defect counts as named while its guests stay near their sites and no other atom leaves its own by most of a bond. Other defects of the same atoms, such as swaps, weren't searched in full. Charge transition levels are thermodynamic, between the lowest shapes and spins found at each charge, and include the weakly screened energy of charging a sheet in vacuum. Of the band gaps, only the screened hybrid's and G₀W₀'s have that energy too, so a level just beyond another method's edge (a negative depth) can be inside a free sheet's gap. The screened hybrid's depths can be a few tenths of an eV too large, as its gap is mostly wider than G₀W₀'s and lacks spin–orbit coupling. A substrate or a dielectric would narrow the gap, and make donors and acceptors shallower. A carrier spreads over the cell if its mean weight on the outer half of the atoms is over 60% of that on all. A charge that is only such a carrier isn't counted, and a method that doesn't hold a charge has no value for its levels. A defect that is positive at mid-gap acts as a donor, and one that is negative as an acceptor, while a neutral one may still be a deep trap. There two charges are given where a level lies within 0.1 eV, and a neutral defect's spread carrier counts as given up. The screening length is 2π times the in-plane polarisability. One-electron levels are Kohn–Sham eigenvalues above that method's valence band, aligned by the far atoms with no charge correction. They're among the ten bands on either side of the last filled one, less those that spread over the cell. Without spin or spin–orbit coupling each holds two electrons. HSE06's solid reservoirs have r²SCAN+rVV10's cells, which are scaled to its own minimum unless they hold layers, chains or molecules. In a limit that is rich in one of the host's elements, the monolayer sets the other's, and no further compound is considered. A method in which the monolayer is unstable against its elements has no such limits. Heights count from the bent sheet, and nearest atoms are in Å from the defect's middle, with z along the normal. Moments are Hirshfeld's. A small v is a vacancy.", "notes": ["Y_Mo–O_Se(+1) has another spin within 0.05 eV in HSE06, so its spin is undecided.", "Y_Mo–O_Se(0) has opposed moments in HSE06, which favours them, so it may be a broken-symmetry stand-in for the true spin state. Its largest moment is 0.5 μB there, and 0.4 in r²SCAN+rVV10.", "Y_Mo–O_Se(-1) has opposed moments in HSE06, which favours them, so it may be a broken-symmetry stand-in for the true spin state. Its largest moment is 0.5 μB there, and 0.3 in r²SCAN+rVV10.", "In HSE06 the level to the charge +2 lies well inside the valence band, and isn't listed."], "host_values": {"lattice_constants_Å": {"HSE06": [3.281], "r²SCAN+rVV10": [3.304], "rev-vdW-DF2": [3.304]}, "bonds_in_HSE06_Å": {"Mo–Se": [2.51]}, "band_gap_eV": {"HSE06": 1.98, "screened hybrid": 2.44, "r²SCAN+rVV10": 1.57, "rev-vdW-DF2": 1.49, "r²SCAN+rVV10 with spin–orbit coupling": 1.46, "G₀W₀ from r²SCAN, on HSE06's structure": 2.18}, "valence_band_from_the_vacuum_eV": {"HSE06": -5.72, "screened hybrid": -5.99, "r²SCAN+rVV10": -5.58, "rev-vdW-DF2": -5.53, "r²SCAN+rVV10 with spin–orbit coupling": -5.48}, "static_screening_length_in_r²SCAN+rVV10_Å": 49.5, "carriers_trapped_by_the_perfect_sheet": {"about": "In the same cells and methods, the sheet with no defect was searched for a pair of holes or of electrons that traps itself, from joined atoms and broken bonds, and in HSE06 for a single carrier, from a few distortions. A positive depth means that they are lower trapped than in the band, and a negative one that the state is metastable. No barrier to trapping was calculated, and none of this was checked against a measurement.", "states": [{"carriers": "an electron", "structure_in_HSE06": "No bond is made or broken. The largest moment is 0.53 μB, on Mo.", "transition": "(0/-1)", "below_the_conduction_band_eV": {"HSE06": -0.29, "screened hybrid": -0.07}}]}, "formation_energy_eV_per_formula_unit": {"HSE06": -2.31, "r²SCAN+rVV10": -2.05, "rev-vdW-DF2": -1.85}}, "formation_energy_when_neutral_eV": {"from hcp Y, O₂ gas, bcc Mo and solid Se (P3_121)": {"HSE06": -1.48, "r²SCAN+rVV10": -2.2, "rev-vdW-DF2": -2.02, "r²SCAN+rVV10 in the large cell": -2.21}, "on the two limits": "They are lower bounds, since a guest's own compounds with the host's elements may form first, which can raise them by several eV.", "Mo-rich, with Y from hcp Y and O from O₂ gas": {"HSE06": -2.64, "r²SCAN+rVV10": -3.23, "rev-vdW-DF2": -2.94}, "Se-rich, with Y from hcp Y and O from O₂ gas": {"HSE06": -3.79, "r²SCAN+rVV10": -4.25, "rev-vdW-DF2": -3.87}}, "energy_to_part_it_into_its_two_neutral_defects_eV": {"HSE06": 0.79, "r²SCAN+rVV10": 0.76, "rev-vdW-DF2": 0.79}, "charge_with_the_Fermi_level_at_mid_gap": {"HSE06": "0 or -1", "screened hybrid": "0 or -1", "r²SCAN+rVV10": "0 or -1", "rev-vdW-DF2": "-1"}, "charges_stable_within_the_gap": {"HSE06": [0, -1, -2], "screened hybrid": [1, 0, -1, -2]}, "charge_transition_levels": [{"transition": "(+1/0)", "from_the_vacuum_eV": {"HSE06": -5.79, "screened hybrid": -5.79, "r²SCAN+rVV10": -5.75, "rev-vdW-DF2": -5.71, "r²SCAN+rVV10 with spin–orbit coupling": -5.74, "r²SCAN+rVV10 in the large cell": -5.77}, "above_the_valence_band_eV": {"HSE06": -0.07, "screened hybrid": 0.2, "r²SCAN+rVV10": -0.17, "rev-vdW-DF2": -0.17, "r²SCAN+rVV10 with spin–orbit coupling": -0.26, "r²SCAN+rVV10 in the large cell": -0.19}, "below_the_conduction_band_eV": {"HSE06": 2.04, "screened hybrid": 2.24, "r²SCAN+rVV10": 1.74, "rev-vdW-DF2": 1.67, "r²SCAN+rVV10 with spin–orbit coupling": 1.72, "r²SCAN+rVV10 in the large cell": 1.76}}, {"transition": "(0/-1)", "from_the_vacuum_eV": {"HSE06": -4.81, "screened hybrid": -4.84, "r²SCAN+rVV10": -4.88, "rev-vdW-DF2": -4.98, "r²SCAN+rVV10 with spin–orbit coupling": -4.87, "r²SCAN+rVV10 in the large cell": -4.9}, "above_the_valence_band_eV": {"HSE06": 0.91, "screened hybrid": 1.15, "r²SCAN+rVV10": 0.7, "rev-vdW-DF2": 0.56, "r²SCAN+rVV10 with spin–orbit coupling": 0.61, "r²SCAN+rVV10 in the large cell": 0.68}, "below_the_conduction_band_eV": {"HSE06": 1.07, "screened hybrid": 1.29, "r²SCAN+rVV10": 0.87, "rev-vdW-DF2": 0.94, "r²SCAN+rVV10 with spin–orbit coupling": 0.85, "r²SCAN+rVV10 in the large cell": 0.89}}, {"transition": "(-1/-2)", "from_the_vacuum_eV": {"HSE06": -3.91, "screened hybrid": -3.94, "r²SCAN+rVV10": -3.94, "rev-vdW-DF2": -3.94, "r²SCAN+rVV10 with spin–orbit coupling": -3.94, "r²SCAN+rVV10 in the large cell": -3.95}, "above_the_valence_band_eV": {"HSE06": 1.81, "screened hybrid": 2.05, "r²SCAN+rVV10": 1.64, "rev-vdW-DF2": 1.59, "r²SCAN+rVV10 with spin–orbit coupling": 1.54, "r²SCAN+rVV10 in the large cell": 1.63}, "below_the_conduction_band_eV": {"HSE06": 0.16, "screened hybrid": 0.39, "r²SCAN+rVV10": -0.07, "rev-vdW-DF2": -0.1, "r²SCAN+rVV10 with spin–orbit coupling": -0.08, "r²SCAN+rVV10 in the large cell": -0.06}}], "agreement_of_the_methods": "HSE06, r²SCAN+rVV10 and rev-vdW-DF2 agree on the sign of the formation energy from the elements, and span 0.72 eV, or 33% of the largest. HSE06, screened hybrid, r²SCAN+rVV10 and rev-vdW-DF2 agree on its charge at mid-gap, though a level lies close to there. From the vacuum, the 4 functionals' (+1/0) levels span 0.08 eV, or 4% of HSE06's gap. From the vacuum, the 4 functionals' (0/-1) levels span 0.17 eV, or 9% of HSE06's gap. From the vacuum, the 4 functionals' (-1/-2) levels span 0.03 eV, or 2% of HSE06's gap.", "states": [{"charge": 1, "method": "HSE06", "net_spin_μB": 2, "structure": "One Y lies 0.23 Å along the normal and 0.21 Å sideways from a site of Mo, with 1 O at 2.15 Å, 5 Se at 2.74 (×2), 2.81 (×2) and 2.86 Å and 6 Mo at 3.21 (×2), 3.41 (×2) and 3.60 (×2) Å. One O lies 0.69 Å inwards and 0.35 Å sideways from a site of Se, with 2 Mo at 2.02 Å and 1 Y at 2.15 Å. The two sites are 2.51 Å apart. The Y and the O are 2.15 Å apart.", "largest_moments_μB": ["Mo 0.40", "Mo 0.40", "Mo 0.39", "Mo 0.39", "Y 0.12", "Mo 0.05", "Mo 0.05"], "Bader_charges_e": ["Y +1.84", "O -1.18"], "one_electron_levels_in_the_gap_eV": {"HSE06": ["0.60: up, empty, 58% on Mo, 35% on Se, 5% on Y", "1.38: up, empty, 73% on Mo, 25% on Se", "1.96: up, empty, 56% on Mo, 40% on Se", "0.54: down, empty, 65% on Mo, 30% on Se", "0.80: down, empty, 67% on Mo, 26% on Se, 5% on Y", "1.10: down, empty, 57% on Mo, 32% on Se, 7% on Y", "1.91: down, empty, 79% on Mo, 20% on Se"], "r²SCAN+rVV10 with spin–orbit coupling": ["0.13: empty", "0.24: empty", "0.30: empty", "0.56: empty", "1.02: empty", "1.38: empty"]}, "charge_correction_eV": 0.68, "nearest_atoms": ["Y 0.00 -1.02 0.22", "O 0.00 1.02 0.90", "Mo -1.55 1.77 -0.14", "Mo 1.56 1.77 -0.15", "Se 1.77 -2.26 -1.59", "Se -1.77 -2.26 -1.59", "Se 1.87 -2.30 1.76", "Se -1.87 -2.30 1.76", "Se 0.00 0.86 -1.94", "Se -1.60 3.56 1.59", "Se 1.61 3.56 1.59", "Se 3.15 0.71 1.57", "Se -3.15 0.71 1.57", "Mo 3.40 -1.26 0.02", "Mo -3.40 -1.26 0.02", "Mo 1.77 -4.14 0.06", "Mo -1.77 -4.14 0.06", "Mo 0.00 4.51 -0.10"], "next_states_found": [{"higher_by_eV": {"HSE06": 0.01}, "net_spin_μB": 0, "structure": "One Y lies 0.22 Å along the normal and 0.20 Å sideways from a site of Mo, with 1 O at 2.15 Å, 5 Se at 2.74 (×2), 2.81 (×2) and 2.85 Å and 6 Mo at 3.21 (×2), 3.41 (×2) and 3.59 (×2) Å. One O lies 0.69 Å inwards and 0.34 Å sideways from a site of Se, with 2 Mo at 2.02 Å and 1 Y at 2.15 Å. The two sites are 2.51 Å apart. The Y and the O are 2.16 Å apart. Its moments are opposed (a broken-symmetry state), so this isn't a true gap between multiplets."}, {"higher_by_eV": {"HSE06": 0.19}, "net_spin_μB": 0, "structure": "One Y lies 0.28 Å along the normal and 0.22 Å sideways from a site of Mo, with 1 O at 2.15 Å, 6 Se at 2.72, 2.74, 2.81, 2.83, 2.88 and 3.70 Å and 6 Mo at 3.21 (×2), 3.39, 3.42, 3.57 and 3.59 Å. One O lies 0.69 Å inwards and 0.38 Å sideways from a site of Se, with 2 Mo at 2.00 and 2.03 Å and 1 Y at 2.15 Å. The two sites are 2.52 Å apart. The Y and the O are 2.15 Å apart."}]}, {"charge": 0, "method": "HSE06", "net_spin_μB": 1, "structure": "One Y lies 0.16 Å along the normal and 0.19 Å sideways from a site of Mo, with 1 O at 2.17 Å, 5 Se at 2.74 (×2), 2.78 (×2) and 2.85 Å and 6 Mo at 3.22 (×2), 3.39 (×2) and 3.55 (×2) Å. One O lies 0.70 Å inwards and 0.33 Å sideways from a site of Se, with 2 Mo at 2.02 Å and 1 Y at 2.17 Å. The two sites are 2.52 Å apart. The Y and the O are 2.17 Å apart.", "largest_moments_μB": ["Mo 0.45", "Mo 0.45", "Mo -0.40", "Mo -0.40", "Mo 0.38", "Mo 0.38", "Y 0.08"], "Bader_charges_e": ["Y +1.84", "O -1.18"], "one_electron_levels_in_the_gap_eV": {"HSE06": ["1.03: up, empty, 61% on Mo, 31% on Se, 5% on Y", "1.55: up, empty, 70% on Mo, 28% on Se", "0.90: down, empty, 66% on Mo, 26% on Se, 6% on Y", "1.13: down, empty, 57% on Mo, 32% on Se, 8% on Y", "1.87: down, empty, 75% on Mo, 24% on Se"], "r²SCAN+rVV10 with spin–orbit coupling": ["0.39: empty", "0.54: empty", "0.61: empty", "1.17: empty", "1.39: empty"]}, "nearest_atoms": ["Y 0.00 -1.02 0.13", "O 0.00 1.02 0.88", "Mo 1.55 1.80 -0.15", "Mo -1.55 1.79 -0.15", "Se 1.77 -2.24 -1.64", "Se -1.77 -2.24 -1.64", "Se -1.84 -2.25 1.75", "Se 1.84 -2.25 1.75", "Se 0.00 0.91 -1.97", "Se -1.60 3.57 1.58", "Se 1.60 3.57 1.58", "Se 3.14 0.72 1.56", "Se -3.14 0.72 1.56", "Mo 1.72 -4.12 0.04", "Mo 3.38 -1.26 0.00", "Mo -1.72 -4.12 0.04", "Mo -3.38 -1.26 0.00", "Mo 0.00 4.54 -0.10"], "next_states_found": [{"higher_by_eV": {"HSE06": 0.07}, "net_spin_μB": 3, "structure": "One Y lies 0.16 Å along the normal and 0.18 Å sideways from a site of Mo, with 1 O at 2.17 Å, 5 Se at 2.74 (×2), 2.78 (×2) and 2.84 Å and 6 Mo at 3.22 (×2), 3.40 (×2) and 3.55 (×2) Å. One O lies 0.69 Å inwards and 0.32 Å sideways from a site of Se, with 2 Mo at 2.02 Å and 1 Y at 2.17 Å. The two sites are 2.51 Å apart. The Y and the O are 2.18 Å apart."}]}, {"charge": -1, "method": "HSE06", "net_spin_μB": 0, "structure": "One Y lies 0.10 Å along the normal and 0.17 Å sideways from a site of Mo, with 1 O at 2.18 Å, 5 Se at 2.73, 2.75 (×2), 2.77 and 2.82 Å and 6 Mo at 3.19, 3.21, 3.36, 3.40, 3.52 and 3.54 Å. One O lies 0.71 Å inwards and 0.30 Å sideways from a site of Se, with 2 Mo at 1.99 and 2.02 Å and 1 Y at 2.18 Å. The two sites are 2.52 Å apart. The Y and the O are 2.17 Å apart.", "largest_moments_μB": ["Mo -0.45", "Mo 0.40", "Mo 0.35", "Mo -0.27", "Mo -0.25", "Mo 0.22"], "Bader_charges_e": ["Y +1.82", "O -1.17"], "one_electron_levels_in_the_gap_eV": {"HSE06": ["0.13: up, filled, 67% on Mo, 28% on Se", "0.30: up, filled, 66% on Mo, 27% on Se, 5% on Y", "1.16: up, empty, 58% on Mo, 34% on Se, 6% on Y", "1.81: up, empty, 72% on Mo, 26% on Se", "0.14: down, filled, 67% on Mo, 30% on Se", "0.26: down, filled, 65% on Mo, 28% on Se, 5% on Y", "1.14: down, empty, 59% on Mo, 30% on Se, 7% on Y", "1.91: down, empty, 77% on Mo, 23% on Se"], "r²SCAN+rVV10 with spin–orbit coupling": ["0.08 (×2): filled", "0.22 (×2): filled", "0.62: empty", "0.65: empty"]}, "charge_correction_eV": 0.74, "nearest_atoms": ["Y -0.01 -1.01 0.06", "O 0.01 1.01 0.86", "Mo 1.53 1.80 -0.16", "Mo -1.57 1.76 -0.15", "Se 1.79 -2.22 -1.67", "Se -1.79 -2.22 -1.68", "Se -1.82 -2.22 1.71", "Se 1.82 -2.21 1.71", "Se 0.00 0.93 -1.99", "Se 1.60 3.59 1.58", "Se -1.61 3.57 1.57", "Se 3.14 0.74 1.55", "Se -3.16 0.75 1.57", "Mo -3.37 -1.19 -0.02", "Mo -1.74 -4.08 0.02", "Mo 1.73 -4.09 0.02", "Mo 3.39 -1.23 -0.01", "Mo 0.00 4.56 -0.09"], "next_states_found": [{"higher_by_eV": {"HSE06": 0.08}, "net_spin_μB": 2, "structure": "One Y lies 0.11 Å along the normal and 0.17 Å sideways from a site of Mo, with 1 O at 2.18 Å, 5 Se at 2.73, 2.75 (×2), 2.77 and 2.81 Å and 6 Mo at 3.19, 3.21, 3.35, 3.40, 3.52 and 3.55 Å. One O lies 0.69 Å inwards and 0.30 Å sideways from a site of Se, with 2 Mo at 1.99 and 2.03 Å and 1 Y at 2.18 Å. The two sites are 2.51 Å apart. The Y and the O are 2.18 Å apart."}]}, {"charge": -2, "method": "HSE06", "net_spin_μB": 1, "structure": "One Y lies 0.07 Å along the normal and 0.17 Å sideways from a site of Mo, with 1 O at 2.17 Å, 5 Se at 2.75 (×4) and 2.79 Å and 6 Mo at 3.18 (×2), 3.36 (×2) and 3.52 (×2) Å. One O lies 0.70 Å inwards and 0.28 Å sideways from a site of Se, with 2 Mo at 2.01 Å and 1 Y at 2.17 Å. The two sites are 2.51 Å apart. The Y and the O are 2.17 Å apart.", "largest_moments_μB": ["Mo 0.33", "Mo 0.33", "Mo 0.12", "Mo 0.11", "Y 0.06", "Se 0.05", "Se 0.05"], "Bader_charges_e": ["Y +1.80", "O -1.17"], "one_electron_levels_in_the_gap_eV": {"HSE06": ["0.24: up, filled, 63% on Mo, 33% on Se", "0.30: up, filled, 67% on Mo, 27% on Se", "0.62: up, filled, 55% on Mo, 33% on Se, 7% on Y, 5% on O", "0.45: down, filled, 65% on Mo, 28% on Se, 6% on Y", "0.52: down, filled, 64% on Mo, 28% on Se, 6% on Y", "1.29: down, empty, 57% on Mo, 35% on Se, 6% on Y"], "r²SCAN+rVV10 with spin–orbit coupling": ["0.17: filled", "0.27: filled", "0.34: filled", "0.43: filled", "0.56: filled", "0.84: empty"]}, "charge_correction_eV": 2.94, "nearest_atoms": ["Y 0.00 -1.00 0.02", "O 0.00 1.00 0.87", "Mo -1.56 1.76 -0.15", "Mo 1.56 1.76 -0.15", "Se 1.79 -2.22 -1.69", "Se -1.78 -2.22 -1.70", "Se 1.80 -2.20 1.71", "Se -1.80 -2.20 1.71", "Se 0.00 0.92 -2.00", "Se -1.60 3.57 1.58", "Se 1.60 3.57 1.58", "Se 3.15 0.76 1.56", "Se -3.15 0.76 1.56", "Mo 3.36 -1.19 -0.02", "Mo -3.36 -1.18 -0.02", "Mo 1.73 -4.07 0.01", "Mo -1.73 -4.07 0.01", "Mo 0.00 4.56 -0.09"]}], "run_times": ["r²SCAN+rVV10 single point in our DFT code (48 atoms): 16 s on 4 vCPUs (AMD EPYC).", "r²SCAN+rVV10 rough relaxations of the search, up to eight in turn, in our DFT code, 15 runs (48 atoms): 83 to 2,264 s each on 4 vCPUs (AMD EPYC 9755).", "relaxations with a learned potential, and not DFT (48 atoms): 5 s on one shared H100.", "r²SCAN+rVV10 single point in our DFT code, 7 runs (108 atoms): 47 to 299 s each on 16 vCPUs (AMD EPYC, AMD EPYC 9755).", "r²SCAN+rVV10 relaxation in our DFT code, 8 runs (108 atoms): 153 to 475 s each on 16 vCPUs (AMD EPYC 9755, Intel Xeon 6975P-C, Intel Xeon Platinum 8488C).", "HSE06 single point in our DFT code (108 atoms): 20 s on one H200.", "HSE06 relaxation in our DFT code, 11 runs (108 atoms): 17 to 55 s each on one H100.", "HSE06 search for a lower electronic state in our DFT code, 5 runs (108 atoms): 67 to 119 s each on one H100.", "r²SCAN+rVV10 search for a lower electronic state in our DFT code, 6 runs (108 atoms): 670 to 3,033 s each on 16 vCPUs (AMD EPYC 9755, Intel Xeon 6975P-C).", "screened hybrid single point in our DFT code (108 atoms): 43 s on one H200.", "screened hybrid single point with a search for a lower electronic state in our DFT code, 5 runs (108 atoms): 157 to 191 s each on one H100.", "rev-vdW-DF2 single point in our DFT code (108 atoms): 37 s on 16 vCPUs (AMD EPYC).", "rev-vdW-DF2 relaxation with a search for a lower electronic state in our DFT code, 5 runs (108 atoms): 343 to 677 s each on 16 vCPUs (AMD EPYC 9755, Intel Xeon 6975P-C).", "r²SCAN+rVV10 spin–orbit single point in our DFT code (108 atoms): 20 s on one H200.", "r²SCAN+rVV10 spin–orbit single point with a search for a lower electronic state in our DFT code, 5 runs (108 atoms): 57 to 176 s each on one H100.", "r²SCAN+rVV10 single point in our DFT code (243 atoms): 16 s on one H100.", "r²SCAN+rVV10 relaxation in our DFT code, 5 runs (243 atoms): 39 to 92 s each on one H100."]}